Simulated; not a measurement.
{"formula": "Sr2IrO4", "space_group": "I4/mmm", "property": "magnetocrystalline anisotropy and orbital moments", "method": {"name": "r²SCAN with spin–orbit coupling, by second variation with a local stand-in for r²SCAN's exchange–correlation kernel in the spins' response", "program": "dft", "known_error": "On 20 ferromagnetic metals in our tests, given their measured structures and orders, it had the measured easy direction for 15 and the anisotropy constant within a factor of two for 10, but another order can reverse its sign."}, "notes": ["These values belong to the calculated collinear order, which may well not be the real one, and another order would have others.", "The finest k-mesh has 4,096 points, with 64 empty bands and a smearing of 0.1 eV.", "An element's sites are numbered as they come in the structure.", "The remaining notes are on the crystal's structure and ground state.", "A real form can lie above another if it is made at high pressure or temperature. DFT can also misrank two forms, as r²SCAN puts rutile above anatase, and hcp Co above bcc.", "Without a U, r²SCAN can turn an insulating oxide or halide with moments into a metal.", "The magnetic orders were compared without spin–orbit coupling, which is strong on Ir, and can change which is lowest.", "r²SCAN can give a metal moments that are too large, or that the real one lacks, and can choose the wrong order."], "caution": "The crystal's structure or ground state is in some doubt; see the notes after the results.", "structure": {"cell": {"a": 3.911, "c": 12.667}, "sites": [["Sr", "4e", 0, 0, 0.3538], ["Ir", "2a", 0, 0, 0], ["O", "4c", 0, 0.5, 0], ["O", "4e", 0, 0, 0.1626]], "relaxed_in": "r²SCAN", "starting_structure": "a calculated one from the Materials Project"}, "values": {"anisotropy_constant_MJ_per_m3": null}, "ground_state": {"method": "r²SCAN", "program": "dft", "energy_above_hull_meV_per_atom": 26, "magnetic_order": "ferromagnetic", "kind_of_order_is_decided_in_this_method": false}, "notes_on_the_results": {"notes": ["None of the figures below is given as a value, since it is an oxide or a halide that comes out as a metal, which is often false and then spoils the anisotropy.", "Spin–orbit coupling is added to the collinear state by second variation. In r²SCAN the spin moments within atomic spheres are Ir 0.43, O1 0.14 μB. The net spin moment gives μ₀M = 0.11 T.", "The easy axis comes out as c. Spins at right angles to it, along a, cost 3.28 meV per magnetic atom more, so K = 5.43 MJ/m³, to within about 0.36 from the k-points and their smearing. Within the plane, a is easier than [110] by 0.63 meV per magnetic atom.", "Orbital moments within atomic spheres, in second variation, with the spins along c and then along a, and positive where parallel to the atom's spin: Ir 0.096 and 0.095; O1 0.008 and 0.019; O2 0.006 and 0.003 μB.", "The remaining notes are on the crystal's structure and ground state.", "Another structure of this formula, a measured one (COD 1521812) in space group I4_1/acd, lies 19 meV per atom below the crystal.", "The magnetic order is undecided, since the lowest states are too close to rank with confidence.", "Spin–orbit coupling takes the ground state's density of states at the Fermi level from 0.30 to 0.36 per eV per atom.", "Spin–orbit coupling takes the ground state's largest spin moment from 0.42 to 0.14 μB."]}, "run_times": {"this_property": ["r²SCAN single point with force-theorem magnetic anisotropy (7 atoms, 512 k-points, spin-polarised): 32 s on 4 vCPUs (AMD EPYC).", "r²SCAN single point with force-theorem magnetic anisotropy (7 atoms, 512 k-points, 4,096-point k-mesh for the non-self-consistent bands, spin-polarised): 33 s on 16 vCPUs (AMD EPYC).", "pymatgen, Ewald sums of magnetic dipoles: 1 s on 4 vCPUs (AMD EPYC).", "Together these used 11 vCPU-minutes."]}}